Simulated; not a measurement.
{"formula": "Pt5SnP", "space_group": "P4/mmm", "property": "surface energy and work function", "of": {"face": "(1 0 1)", "terminations": ["Pt, with Pt at 0.69 Å and Pt at 1.04 Å beneath it as cut", "Pt, with Pt at 0.34 Å and SnP at 1.04 Å beneath it as cut"]}, "method": {"name": "r²SCAN on a slab", "program": "dft", "known_error": "In our r²SCAN tests, work functions were 0.2 eV too low on average and up to 0.7 (37 faces of 16 crystals), and five elements' mean surface energies within 21% of measurement; compounds' are untested."}, "notes": ["The surface stress is rough: in our test on one face of a metal, it went from 0.8 to 1.9 N/m with the mesh and the thickness.", "The cut breaks 28.0 Pt–Pt (2.80 to 2.91 Å), 12.4 Pt–Sn (2.80 to 2.91 Å) and 6.2 Pt–P (2.44 Å) bonds per nm², for the two new faces together.", "The slab's two sides differ, so its energy and stress are their means, and any pair of numbers is in the order of the terminations.", "The slab is bare and stoichiometric. A learned potential (PET-OMat) chose its cut and starting positions, from which r²SCAN relaxed it, with its middle held. A reconstruction may have been missed, and no other thickness was tried.", "The values leave out spin–orbit coupling."], "caution": "Some of these results are doubtful; see the notes after them.", "structure": {"cell": {"a": 3.956, "c": 7.11}, "sites": [["Pt", "1a", 0, 0, 0], ["Pt", "4i", 0, 0.5, 0.2997], ["Sn", "1c", 0.5, 0.5, 0], ["P", "1b", 0, 0, 0.5]], "relaxed_in": "r²SCAN", "starting_structure": "a calculated one from the Materials Project", "slab": {"atoms": 28, "thickness_A": 13.8, "surface_cell": {"a": 3.96, "b": 8.14, "gamma": 90.0}}}, "values": {"mean_surface_energy_J_per_m2": 1.25, "work_function_eV": [4.71, 4.74], "mean_tensile_surface_stress_averaged_over_directions_N_per_m": 1.5, "outer_atoms_move_out_from_slab_middle_A": [{"Pt": -0.32}, {"Pt": -0.32}]}, "ground_state": {"method": "r²SCAN", "program": "dft", "energy_above_hull_meV_per_atom": 19, "magnetic_order": "none"}, "notes_on_the_results": {"notes": ["Relaxing moves Sn atoms by up to 1.7 Å, so the values are of a face that has rearranged, and may no longer end as it was cut.", "Another cut of this face gives 1.23 J/m²."]}, "run_times": {"this_property": ["The learned potential PET-OMat, first guess at the structure, which DFT may not use (7 atoms): 10 s on 4 vCPUs (AMD EPYC).", "The learned potential PET-OMat, screening and relaxations of candidate slabs, 3 runs (at most 112 atoms): from 40 s (1 face) to 3.6 min (13 faces) on 16 vCPUs, summing to 5.1 min.", "r²SCAN relaxation in a fixed cell, 5 runs (cell with vacuum): from 30 s (28 atoms, 49 k-points, 5 steps) to 3.6 min (56 atoms, 30 k-points, 7 steps) on 16 vCPUs (AMD EPYC), summing to 9.0 min.", "r²SCAN single point, 8 runs: from 17 s (14 atoms, 10×10×10 k-mesh) to 2.8 min (56 atoms, 56 k-points, cell with vacuum) on 16 vCPUs (AMD EPYC), summing to 7.9 min.", "r²SCAN single point, 2 runs (7 atoms): 36 s (1,904 k-points) and 42 s (1,862 k-points) on 4 vCPUs (AMD EPYC).", "Together these used 6.0 vCPU-hours.", "These runs were for 5 cuts of its faces together."]}}